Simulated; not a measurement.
{"formula": "Ba4O3", "space_group": "P-43m", "property": "phonon spectrum", "method": {"name": "harmonic phonons by finite displacements in r²SCAN+rVV10", "program": "The DFT code for the forces and phonopy 4.13 for the interpolation, with our own scripts for the force constants and sums", "known_error": "In our tests of r²SCAN on insulators without moments, the highest optical frequency at Γ, without any longitudinal shift, was typically 1.3% from the measured one (91 crystals) and the entropy at 298 K 1.2% (62), with nine in ten within about 6 and 4%, but one soft polar mode was 30% too low."}, "notes": ["The force constants are from frozen waves at 5 distinct wavevectors, on a superlattice that is at least 17 Å across.", "The LO–TO splitting is from Born charges and ε∞ found by perturbation theory with r²SCAN.", "The optical frequencies at Γ are without the shift of the longitudinal modes.", "The sums over the modes are given whether or not the crystal survives to each temperature, and leave out anharmonicity and thermal expansion.", "An instability between the calculated wavevectors could be missed, as could a weak one to a uniform strain.", "The Debye temperature is that of a Debye spectrum with the same mean frequency, and can lie far from the usual one, which rests on the sound waves.", "The dispersion's lines are in the reciprocal axes of the conventional cell, and run from Γ up to the wave that doubles the primitive cell. A point with * is interpolated, which is least sure for the lowest branches, and can make a real mode imaginary. At ζ = 0 the longitudinal modes have their shift for that direction."], "caution": "The crystal's structure or ground state is in some doubt; see the notes after the results.", "values": {"has_imaginary_modes": false, "highest_frequency_cm-1": 354, "optical_frequencies_at_gamma_cm-1": [76, 76, 76, 82, 82, 82, 118, 142, 142, 206, 206, 206, 246, 246, 246, 335, 335, 335], "highest_longitudinal_frequency_at_gamma_cm-1": 351, "frequencies_at_zone_boundary_cm-1": {"X": [40, 40, 58, 58, 65, 86, 86, 95, 95, 102, 116, 134, 206, 234, 234, 239, 239, 279, 338, 338, 353], "M": [43, 48, 48, 52, 61, 78, 78, 97, 102, 117, 121, 121, 233, 238, 238, 238, 246, 311, 311, 317, 346], "R": [44, 44, 44, 45, 45, 45, 46, 46, 120, 142, 142, 142, 235, 235, 235, 244, 244, 310, 310, 310, 354]}, "dispersion_cm-1": {"(ζ, 0, 0)": {"ζ = 0": [0, 0, 0, 76, 76, 76, 82, 82, 82, 118, 142, 142, 206, 206, 206, 246, 246, 259, 335, 335, 351], "ζ = 1/8*": [11, 11, 21, 75, 75, 78, 81, 81, 83, 116, 140, 141, 206, 209, 209, 246, 246, 262, 335, 335, 351], "ζ = 1/4*": [22, 22, 40, 71, 71, 83, 83, 84, 88, 111, 132, 138, 206, 217, 217, 246, 246, 269, 336, 336, 352], "ζ = 3/8*": [33, 33, 57, 63, 63, 85, 85, 91, 93, 104, 122, 135, 206, 227, 227, 243, 243, 276, 337, 337, 352], "ζ = 1/2": [40, 40, 58, 58, 65, 86, 86, 95, 95, 102, 116, 134, 206, 234, 234, 239, 239, 279, 338, 338, 353]}, "(ζ, ζ, 0)": {"ζ = 0": [0, 0, 0, 76, 76, 76, 82, 82, 82, 118, 142, 142, 206, 206, 206, 246, 246, 259, 335, 335, 351], "ζ = 1/8*": [12, 17, 30, 74, 75, 79, 80, 80, 87, 114, 138, 139, 209, 209, 212, 246, 247, 265, 334, 335, 351], "ζ = 1/4*": [23, 37, 54, 67, 72, 74, 79, 85, 99, 108, 129, 133, 215, 217, 226, 246, 248, 280, 327, 335, 350], "ζ = 3/8*": [35, 53, 54, 55, 63, 74, 79, 96, 102, 110, 123, 126, 224, 228, 239, 244, 246, 297, 317, 328, 348], "ζ = 1/2": [43, 48, 48, 52, 61, 78, 78, 97, 102, 117, 121, 121, 233, 238, 238, 238, 246, 311, 311, 317, 346]}, "(ζ, ζ, ζ)": {"ζ = 0": [0, 0, 0, 76, 76, 76, 82, 82, 82, 118, 142, 142, 206, 206, 206, 246, 246, 259, 335, 335, 351], "ζ = 1/8*": [16, 16, 39, 73, 73, 76, 83, 86, 86, 113, 137, 137, 211, 212, 212, 247, 247, 269, 334, 334, 351], "ζ = 1/4": [29, 29, 63, 63, 63, 64, 84, 84, 98, 113, 132, 132, 221, 226, 226, 245, 245, 292, 326, 326, 348], "ζ = 3/8*": [39, 39, 51, 51, 51, 53, 63, 63, 114, 131, 138, 138, 231, 236, 236, 243, 243, 308, 314, 314, 349], "ζ = 1/2": [44, 44, 44, 45, 45, 45, 46, 46, 120, 142, 142, 142, 235, 235, 235, 244, 244, 310, 310, 310, 354]}}, "density_of_states": {"bin_width_cm-1": 20, "percent_of_modes": [1, 6, 12, 14, 7, 7, 10, 0, 0, 0, 4, 10, 9, 1, 2, 4, 7, 5]}, "mean_frequency_cm-1": 163, "mean_frequency_by_element_cm-1": {"Ba": 90, "O": 259}, "debye_temperature_of_the_mean_frequency_K": 312, "widest_gap_cm-1": 64, "branch_groups": [{"branches": 12, "range_cm-1": [0, 142], "kinetic_energy_percent": {"Ba": 94}}, {"branches": 5, "range_cm-1": [206, 248], "kinetic_energy_percent": {"O": 90}}, {"branches": 3, "range_cm-1": [259, 338], "kinetic_energy_percent": {"O": 95}}, {"branches": 1, "range_cm-1": [346, 354], "kinetic_energy_percent": {"O": 97}}], "zero_point_energy_meV_per_atom": 30.2, "vibrational_free_energy_meV_per_atom": {"50 K": 29, "100 K": 23, "200 K": -1, "298 K": -35, "600 K": -183, "1000 K": -439}, "vibrational_entropy_J_per_K_mol_atoms": {"50 K": 6.8, "100 K": 15.8, "200 K": 29.0, "298 K": 38.0, "600 K": 54.8, "1000 K": 67.4}, "isochoric_heat_capacity_J_per_K_mol_atoms": {"50 K": 9.7, "100 K": 16.2, "200 K": 21.6, "298 K": 23.3, "600 K": 24.5, "1000 K": 24.8}, "isochoric_specific_heat_at_298_K_J_per_g_K": 0.273, "mean_on_site_force_constant_N_per_m": {"Ba": 88, "O": 68}, "rms_displacement_along_one_axis_at_298_K_Å": {"Ba": 0.13, "O": 0.148}, "rms_displacement_along_one_axis_at_0_K_Å": {"Ba": 0.043, "O": 0.071}}, "structure": {"cell": {"a": 6.029}, "sites": [["Ba", "4e", 0.2673, 0.2673, 0.2673], ["O", "3c", 0, 0.5, 0.5]], "relaxed_in": "r²SCAN+rVV10", "starting_structure": "a calculated one from the Alexandria database"}, "ground_state": {"method": "r²SCAN+rVV10", "program": "dft", "energy_above_hull_meV_per_atom": 123, "magnetic_order": "none"}, "notes_on_the_results": {"notes": ["The zone's boundary is listed only where a wave doubles the cell. The softest mode there has 91% of its kinetic energy on Ba, and moves the atoms mostly across the wavevector. O moves furthest.", "The remaining notes are on the crystal's structure and ground state.", "Another structure of this formula, one from Alexandria in space group R-3m, lies 79 meV per atom below the crystal.", "In r²SCAN+rVV10, a gap as narrow as this crystal's is often half the real one, or less."]}, "run_times": {"this_property": ["r²SCAN+rVV10 single point (7 atoms, 256 k-points): 10 s on 4 vCPUs (AMD EPYC).", "r²SCAN+rVV10 single point, 18 runs: from 10 s (7 atoms, 256 k-points) to 42 s (28 atoms, 64 k-points) on 16 vCPUs (AMD EPYC), summing to 6.7 min.", "r²SCAN DFPT permittivity and Born charges with their ground state (7 atoms, 256 k-points, 11×11×11 k-mesh for the density and further k-points of its own for the field's response): 38 s on 16 vCPUs (AMD EPYC).", "phonopy, phonon spectrum and thermal properties from given force constants (7 atoms): 1 s on 4 vCPUs (Intel Xeon).", "phonopy, phonon density of states from given force constants (7 atoms): 1 s on 4 vCPUs (Intel Xeon).", "phonopy, phonon dispersion from given force constants (7 atoms): 1 s on 4 vCPUs (Intel Xeon).", "Together these used 2.0 vCPU-hours."]}}